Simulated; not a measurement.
{"material": "amorphous SiO₂/largely crystalline HfO₂ with an oxide layer of 75% Ba and 25% Y", "family": "dipole layers between amorphous silica and largely crystalline hafnia", "design": {"dopant": "Ba", "codopant": "Y", "share": 25}, "added_cations_1e14_per_cm2": {"Ba": 5.44, "Y": 1.81}, "method": "Learned potentials made this structure. NEP89 quenched the two films, and PET-MAD relaxed them, and then, with every mass set to 25 u, melted the middle of the stack at 5000 K, held it at 3200 K for 4.5 ps, cooled it to 1400 K in 9 ps and then to 100 K, and relaxed it. r²SCAN at 500 eV (PAW, Γ point, dipole correction) then relaxed it for up to 12 steps, towards 0.12 eV/Å. Atoms tagged 0 stayed where the potentials put them, and those tagged 2 moved as one body. The undoped stacks' and crystalline oxides' values were calculated beforehand in the DFT code, with the same PAW files. A threshold shift is the vacuum step of a blank, which is the same stack with a layer of HfO₂, less this stack's.", "check_against_measurements": "This method missed its check: for six elements, differences between mean shifts were 0.32 V off, where 0.25 was allowed and predicting no change gives 0.44. That supports a large change's direction, and not its size. The other quantities are unchecked. No measured shift was compared for Ba. Measured with Y alone, in other stacks: −0.14 V for 0.1 nm of its oxide, and −0.22 V for 0.7 nm (Zheng et al., IEEE Transactions on Electron Devices, 2022).", "limits": "There is no silicon channel, gate metal or fixed charge, and the layer was put at the interface by hand. The potentials have no explicit long-range electrostatics. PET-MAD's energies favour large dipoles more than r²SCAN's do, so it probably exaggerates differences between layers. The slab's free faces can set its gap. The melt's height is fixed by an assumed volume for each oxide, which the added thickness mostly repeats.", "note": "This is one small glass. Its step scatters from glass to glass by 0.6 to 1.2 V, depending on the layer, so only the mean of many is a prediction. A state's shares are as the DFT code divides it among the atoms, and another division would give other shares.", "zero_of_the_shifts": "The blank only adds HfO₂ to HfO₂, which should shift nothing, yet its vacuum step lies 0.26 ± 0.05 V from that of the stack with no layer, for an unknown cause. So the zero of these shifts is unsure by about that much, and those from the blank were mostly more negative than the measured ones.", "threshold_shift_of_all_cells_V": {"mean": -1.22, "standard_error": 0.086, "cells": 128, "mean_from_the_stack_with_no_layer": -0.955}, "r2SCAN": {"vacuum_step_hafnia_less_silica_eV": -1.096, "slab_gap_eV": 3.88, "highest_filled_state_shares": {"O": 0.95, "Si": 0.0, "Hf": 0.05, "Ba": 0.0, "Y": 0.0}, "lowest_empty_state_shares": {"O": 0.4, "Si": 0.0, "Hf": 0.6, "Ba": 0.0, "Y": 0.0}, "threshold_shift_V": 0.18, "largest_force_left_eV_per_angstrom": 0.112, "dopants": {"Ba": {"effective_coordination_number": 5.65, "oxygen_bond_angstrom": 2.692, "share_of_its_oxygens_on_Si": 0.54, "share_of_its_oxygens_on_Hf": 0.54}, "Y": {"effective_coordination_number": 4.73, "oxygen_bond_angstrom": 2.23, "share_of_its_oxygens_on_Si": 1.0, "share_of_its_oxygens_on_Hf": 0.11}}, "Si_O_Si_bridges": 39, "oxygens_on_one_Si": 18, "O_O_bonds": 0}, "structure_from_the_learned_potentials": {"cell_angstrom": [10.5, 10.5, 30.0], "elements": "O O O O O O O O O O Si O O Si O Si O Si Si Si O O Si O Si Si O O O O O O O O O Si Si Si Si O O O O Si Si Si Si O O O O O O Si O Si Si Si O Si Si O O O Si O O O O O O O O O Hf O O Hf O O O O Hf Hf O Hf Hf O O O O O O O Hf Hf Hf O O O Hf O O O O Hf O O O O O Hf Hf O O O O Hf O O O Hf Hf O O Hf Hf O O O Hf O Hf O O Hf Hf O Hf O Hf O O O O O O Ba O Ba Ba Ba O O O Ba O Y Ba O Y", "tags": "11111101011001100110110011000111111010000000110010101101010001010100000021221212222211112112111112211221111222121222221121212211222221111121221111111111111111111", "positions_angstrom": [[3.235, 5.768, 13.114], [3.72, 2.582, 14.262], [8.451, 9.409, 10.282], [0.329, 10.397, 11.009], [10.3, 4.676, 10.785], [1.663, 4.606, 18.68], [4.453, 9.65, 6.958], [9.84, 0.568, 13.351], [8.537, 1.467, 6.509], [8.614, 6.851, 10.993], [3.62, 4.955, 11.804], [7.376, 3.233, 5.196], [0.946, 4.693, 7.198], [2.852, 9.531, 15.078], [5.712, 0.12, 10.767], [6.876, 3.673, 9.12], [5.668, 2.308, 6.721], [7.692, 8.218, 11.131], [0.993, 3.541, 10.591], [7.638, 4.477, 6.237], [7.636, 4.587, 10.228], [6.989, 2.118, 9.581], [7.037, 1.801, 5.981], [3.736, 7.984, 9.017], [2.252, 1.892, 14.466], [9.858, 10.061, 9.737], [4.227, 7.091, 6.61], [0.634, 2.072, 6.79], [2.06, 8.692, 7.091], [1.908, 1.05, 13.071], [4.772, 3.836, 12.172], [4.257, 6.007, 10.718], [7.543, 8.696, 12.682], [0.334, 2.396, 11.54], [1.519, 9.322, 18.85], [10.15, 5.696, 7.222], [8.455, 10.461, 16.891], [1.544, 3.213, 7.527], [5.978, 0.838, 9.368], [6.539, 0.26, 5.604], [0.088, 8.867, 8.924], [5.784, 6.479, 8.587], [7.687, 3.846, 7.735], [4.573, 2.698, 7.847], [5.14, 3.015, 13.557], [4.939, 7.13, 9.792], [0.469, 8.68, 7.342], [9.09, 5.178, 6.096], [6.107, 7.891, 10.69], [5.279, 3.87, 8.762], [9.504, 7.168, 15.557], [10.352, 9.984, 6.566], [2.334, 4.181, 11.197], [0.48, 0.934, 12.266], [9.738, 0.863, 8.696], [8.576, 6.146, 16.441], [5.798, 6.813, 6.979], [9.009, 5.481, 10.2], [4.536, 1.378, 8.803], [9.944, 0.983, 7.096], [3.575, 8.362, 7.428], [6.074, 1.71, 13.316], [6.461, 5.6, 6.15], [1.456, 8.855, 14.633], [6.073, 9.755, 6.821], [2.516, 0.657, 15.587], [9.519, 5.755, 8.715], [6.605, 8.215, 6.669], [3.15, 3.108, 7.186], [6.627, 10.364, 8.237], [1.504, 2.949, 9.115], [10.481, 7.232, 6.824], [4.676, 1.376, 22.986], [4.38, 7.164, 19.157], [1.173, 8.097, 24.376], [1.171, 9.351, 22.793], [10.306, 0.139, 21.101], [6.422, 5.512, 23.276], [8.938, 6.696, 18.041], [1.176, 6.625, 22.988], [6.422, 4.138, 24.746], [8.169, 9.353, 22.793], [9.923, 5.514, 23.276], [4.675, 2.845, 24.378], [4.135, 9.385, 14.076], [2.92, 0.117, 17.94], [1.318, 1.685, 20.641], [7.807, 9.958, 18.314], [8.173, 6.628, 22.986], [9.68, 5.652, 21.163], [4.437, 4.548, 18.734], [1.176, 4.099, 22.796], [2.942, 8.051, 21.293], [6.467, 5.437, 21.123], [3.094, 6.022, 18.087], [1.212, 8.744, 20.759], [0.116, 8.008, 17.99], [2.925, 1.698, 24.804], [2.923, 4.138, 24.754], [3.238, 2.696, 20.728], [8.082, 3.236, 20.716], [9.918, 1.699, 24.803], [2.925, 6.949, 24.804], [8.057, 4.494, 19.233], [1.532, 1.388, 18.728], [8.187, 6.472, 20.046], [4.361, 1.482, 18.33], [6.422, 9.389, 24.751], [8.174, 1.381, 22.977], [4.673, 6.627, 22.984], [6.247, 0.013, 21.107], [9.921, 0.263, 23.277], [4.76, 8.394, 20.674], [6.422, 6.946, 24.803], [9.923, 6.949, 24.802], [4.679, 9.352, 22.791], [4.67, 4.1, 22.795], [2.923, 0.263, 23.276], [9.008, 4.63, 16.1], [9.521, 8.352, 20.019], [1.172, 1.376, 22.993], [4.673, 4.362, 20.635], [4.675, 8.097, 24.376], [1.06, 6.939, 19.742], [2.923, 9.39, 24.745], [8.173, 2.847, 24.372], [4.633, 1.205, 20.305], [8.34, 1.48, 19.974], [8.173, 4.105, 22.79], [6.428, 1.696, 24.8], [8.172, 8.097, 24.377], [9.922, 4.14, 24.747], [6.425, 0.26, 23.275], [2.95, 5.344, 21.19], [7.736, 9.733, 15.61], [1.084, 5.04, 20.486], [8.178, 9.982, 20.321], [10.454, 3.187, 20.504], [1.173, 2.848, 24.38], [2.775, 0.255, 21.163], [2.924, 5.51, 23.28], [9.918, 9.39, 24.748], [3.399, 9.143, 16.596], [4.318, 9.791, 19.336], [1.427, 6.924, 17.136], [6.018, 3.968, 14.52], [6.01, 2.759, 20.574], [8.543, 2.722, 14.23], [3.852, 5.897, 16.315], [5.364, 6.486, 14.292], [10.337, 3.018, 17.622], [6.116, 3.674, 17.151], [6.888, 8.053, 20.208], [6.981, 6.321, 16.343], [8.448, 1.55, 16.644], [1.447, 5.71, 14.882], [9.967, 9.712, 16.846], [5.779, 10.175, 12.788], [5.868, 8.425, 17.338], [1.132, 2.911, 14.964], [9.679, 9.131, 14.588]]}, "structure_after_r2SCAN": {"cell_angstrom": [10.5, 10.5, 30.0], "elements": "O O O O O O O O O O Si O O Si O Si O Si Si Si O O Si O Si Si O O O O O O O O O Si Si Si Si O O O O Si Si Si Si O O O O O O Si O Si Si Si O Si Si O O O Si O O O O O O O O O Hf O O Hf O O O O Hf Hf O Hf Hf O O O O O O O Hf Hf Hf O O O Hf O O O O Hf O O O O O Hf Hf O O O O Hf O O O Hf Hf O O Hf Hf O O O Hf O Hf O O Hf Hf O Hf O Hf O O O O O O Ba O Ba Ba Ba O O O Ba O Y Ba O Y", "tags": "11111101011001100110110011000111111010000000110010101101010001010100000021221212222211112112111112211221111222121222221121212211222221111121221111111111111111111", "positions_angstrom": [[3.234, 5.735, 13.005], [3.769, 2.676, 14.069], [8.439, 9.424, 10.204], [0.319, 10.4, 10.983], [10.301, 4.773, 10.808], [1.545, 4.955, 18.206], [4.453, 9.65, 6.958], [9.779, 0.786, 13.204], [8.537, 1.467, 6.509], [8.603, 6.884, 10.965], [3.602, 4.95, 11.688], [7.376, 3.233, 5.196], [0.946, 4.693, 7.198], [2.777, 9.683, 14.798], [5.799, 0.12, 10.782], [6.876, 3.673, 9.12], [5.668, 2.308, 6.721], [7.684, 8.258, 11.069], [0.948, 3.595, 10.537], [7.638, 4.477, 6.237], [7.641, 4.593, 10.226], [6.997, 2.121, 9.562], [7.037, 1.801, 5.981], [3.736, 7.984, 9.017], [2.258, 2.089, 14.224], [9.857, 10.067, 9.713], [4.227, 7.091, 6.61], [0.634, 2.072, 6.79], [2.06, 8.692, 7.091], [1.901, 1.232, 12.849], [4.773, 3.835, 11.926], [4.218, 6.034, 10.645], [7.636, 8.753, 12.607], [0.184, 2.454, 11.382], [1.38, 9.709, 18.369], [10.15, 5.696, 7.222], [8.267, 10.774, 16.36], [1.544, 3.213, 7.527], [5.978, 0.838, 9.368], [6.539, 0.26, 5.604], [0.088, 8.867, 8.924], [5.784, 6.479, 8.587], [7.687, 3.846, 7.735], [4.573, 2.698, 7.847], [5.17, 3.143, 13.359], [4.94, 7.151, 9.776], [0.469, 8.68, 7.342], [9.09, 5.178, 6.096], [6.11, 7.883, 10.683], [5.279, 3.87, 8.762], [9.364, 7.379, 15.119], [10.352, 9.984, 6.566], [2.289, 4.194, 11.143], [0.448, 1.043, 12.141], [9.738, 0.863, 8.696], [8.475, 6.39, 16.063], [5.798, 6.813, 6.979], [8.994, 5.516, 10.191], [4.536, 1.378, 8.803], [9.944, 0.983, 7.096], [3.575, 8.362, 7.428], [6.173, 1.89, 13.156], [6.461, 5.6, 6.15], [1.389, 9.061, 14.271], [6.073, 9.755, 6.821], [2.458, 0.83, 15.327], [9.519, 5.755, 8.715], [6.605, 8.215, 6.669], [3.15, 3.108, 7.186], [6.627, 10.364, 8.237], [1.504, 2.949, 9.115], [10.481, 7.232, 6.824], [4.602, 1.805, 22.48], [4.304, 7.456, 18.753], [1.1, 8.526, 23.869], [1.097, 9.78, 22.286], [10.218, 0.562, 20.605], [6.349, 5.942, 22.769], [8.833, 7.038, 17.614], [1.102, 7.055, 22.482], [6.348, 4.567, 24.239], [8.096, 9.782, 22.286], [9.849, 5.943, 22.769], [4.602, 3.275, 23.871], [4.123, 9.56, 13.878], [2.864, 0.436, 17.527], [1.276, 2.095, 20.167], [7.632, 10.326, 17.803], [8.099, 7.058, 22.479], [9.593, 6.044, 20.674], [4.324, 4.871, 18.215], [1.103, 4.529, 22.289], [2.834, 8.436, 20.849], [6.358, 5.896, 20.625], [3.006, 6.376, 17.619], [1.124, 9.149, 20.285], [-0.003, 8.358, 17.559], [2.851, 2.127, 24.297], [2.849, 4.568, 24.248], [3.19, 3.074, 20.25], [8.068, 3.594, 20.229], [9.845, 2.128, 24.296], [2.851, 7.378, 24.297], [7.97, 4.863, 18.78], [1.516, 1.757, 18.274], [8.077, 6.859, 19.601], [4.335, 1.807, 17.87], [6.349, 9.818, 24.245], [8.1, 1.81, 22.471], [4.6, 7.057, 22.478], [6.237, 0.484, 20.634], [9.847, 0.692, 22.77], [4.665, 8.703, 20.243], [6.348, 7.376, 24.296], [9.849, 7.378, 24.295], [4.606, 9.781, 22.284], [4.597, 4.53, 22.288], [2.849, 0.692, 22.769], [8.967, 4.896, 15.725], [9.424, 8.749, 19.535], [1.099, 1.805, 22.486], [4.594, 4.767, 20.114], [4.601, 8.526, 23.869], [0.968, 7.332, 19.292], [2.85, 9.819, 24.238], [8.1, 3.276, 23.865], [4.595, 1.59, 19.841], [8.274, 1.883, 19.372], [8.1, 4.534, 22.283], [6.354, 2.125, 24.294], [8.099, 8.527, 23.87], [9.848, 4.57, 24.241], [6.352, 0.69, 22.769], [2.869, 5.735, 20.684], [7.5, 10.04, 15.096], [0.996, 5.437, 19.993], [8.094, 10.396, 19.798], [10.361, 3.562, 20.042], [1.1, 3.278, 23.874], [2.681, 0.642, 20.673], [2.85, 5.94, 22.774], [9.844, 9.82, 24.242], [3.279, 9.313, 16.326], [4.257, 10.127, 18.94], [1.285, 7.246, 16.722], [6.005, 4.186, 14.25], [5.947, 3.177, 20.059], [8.566, 3.08, 13.77], [3.736, 6.34, 15.865], [5.358, 6.675, 13.922], [10.253, 3.255, 17.183], [6.14, 3.789, 16.842], [6.803, 8.474, 19.738], [6.881, 6.53, 15.992], [8.317, 1.855, 16.108], [1.301, 5.986, 14.537], [9.751, 9.981, 16.343], [5.942, 10.322, 12.882], [5.778, 8.663, 16.933], [1.152, 3.142, 14.666], [9.529, 9.287, 14.159]]}, "run_times": ["melt and quench of 2 cells with the learned potential PET-MAD, 64 runs (161 atoms): 1,936 to 6,638 s each on 4 vCPUs (AMD EPYC, Intel Xeon).", "r²SCAN relaxation, 128 runs (161 atoms): 107 to 960 s each on 16 vCPUs (AMD EPYC, Intel Xeon).", "HSE06 single point, 4 runs (161 atoms): 423 to 945 s each on 16 vCPUs (AMD EPYC, Intel Xeon)."]}